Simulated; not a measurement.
{"formula": "K2PaNpN4", "space_group": "P2/m", "property": "electric field gradients and quadrupole couplings", "method": {"name": "r²SCAN", "program": "dft", "known_error": "In our tests on 74 crystals, none a known magnet or with a U, 83 quadrupole couplings lay typically 10% from the measured ones, but small ones can be far off, and in four salts with nearly degenerate d orbitals Fe's Mössbauer splittings were mostly 1.6 to 3 times too large."}, "notes": ["The gradients are for atoms at rest. Vzz is the tensor's principal value of largest size. A coupling is the size of eQVzz/h, for the isotope's tabulated quadrupole moment Q (Stone, IAEA, INDC(NDS)-0833, 2021). A site's number counts its element's sites in the structure's order.", "Spin–orbit coupling is left out, which can move the gradients at and beside Pa and Np. In our tests it moved some heavy elements' by next to nothing, and Bi's in Bi₂Se₃ by over half.", "The gradients are those of the magnetic state, whose order, uneven filling of the orbitals or slight distortion can give a site a gradient or an asymmetry that the structure's symmetry forbids. Where it makes a site's atoms differ, the largest is given. An NQR line leaves out the hyperfine field of that order, which would split it.", "The remaining notes are on the crystal's structure and ground state.", "Few compounds of Pa have been made, so a missing competing phase is likelier than usual.", "A partly filled 5f shell has several states in r²SCAN, and a calculation can end in one that is up to 0.1 eV per atom above the lowest, with another gap and another ranking of the magnetic orders.", "The ground state's moments on neptunium are the spins alone, without the orbital moments that spin–orbit coupling brings. The real moments on neptunium, and their order, may be quite different, or they may vanish.", "r²SCAN puts the filled 5f levels of neptunium too high and the empty ones too low, so the real gap may be much wider than r²SCAN's.", "With spin–orbit coupling a gap in r²SCAN is usually too narrow, so it needn't be nearer the real one than the gap without.", "r²SCAN can choose the wrong magnetic order, or give one to a crystal that really has none."], "caution": "The crystal's structure or ground state is in some doubt; see the notes after the results.", "values": {"sites": {"K1": {"Vzz_1e21_V_per_m2": -4.17, "asymmetry": 0.33, "isotope": "39K", "quadrupole_coupling_size_MHz": 6.08, "highest_NQR_line_MHz": 3.09}, "K2": {"Vzz_1e21_V_per_m2": -4.58, "asymmetry": 0.08, "isotope": "39K", "quadrupole_coupling_size_MHz": 6.69, "highest_NQR_line_MHz": 3.35}, "Pa": {"Vzz_1e21_V_per_m2": null}, "Np": {"Vzz_1e21_V_per_m2": null}, "N1": {"Vzz_1e21_V_per_m2": 1.46, "asymmetry": 0.04, "Vzz_axis": "at 62° to its shortest bond (to Np)", "isotope": "14N", "quadrupole_coupling_size_MHz": 0.722, "highest_NQR_line_MHz": 0.55}, "N2": {"Vzz_1e21_V_per_m2": -1.65, "asymmetry": 0.58, "Vzz_axis": "towards a neighbouring Pa", "isotope": "14N", "quadrupole_coupling_size_MHz": 0.815, "highest_NQR_line_MHz": 0.73}}}, "structure": {"cell": {"a": 6.064, "b": 3.647, "c": 6.615, "beta": 105.75}, "sites": [["K", "1a", 0, 0, 0], ["K", "1e", 0.5, 0.5, 0], ["Pa", "1f", 0, 0.5, 0.5], ["Np", "1g", 0.5, 0, 0.5], ["N", "2m", 0.2408, 0, 0.6607], ["N", "2n", 0.2642, 0.5, 0.3359]], "relaxed_in": "r²SCAN", "starting_structure": "a calculated one from the Alexandria database"}, "ground_state": {"method": "r²SCAN", "program": "dft", "energy_above_hull_meV_per_atom": 32, "magnetic_order": "ferromagnetic", "kind_of_order_is_decided_in_this_method": false}, "notes_on_the_results": {"notes": ["In 10²¹ V/m², Vzz comes out as +82.8 (asymmetry 0.48) at Pa and +69.6 (asymmetry 0.18) at Np. That isn't given as a value, since the f shell may be partly filled, and this calculation can't be relied on for which of its orbitals are filled.", "By Löwdin's projections, N1's p orbital along the axis of Vzz holds 1.36 electrons, and the two across it 1.35 each on average; N2's p orbital along the axis of Vzz holds 1.37 electrons, and the two across it 1.36 each on average. These counts move charge from anions to cations, so they compare only between sites with like neighbours, and to about 0.03 electron. In our tests an imbalance of under 0.2 electron followed the gradient poorly.", "The remaining notes are on the crystal's structure and ground state.", "The magnetic order is undecided, since the lowest states are too close to rank with confidence.", "The gap depends on the order: in r²SCAN and on the same k-points, another state, with opposed spins and no net moment, has a gap that is 0.15 eV wider."]}, "run_times": {"this_property": ["r²SCAN single point with electric field gradients (8 atoms, 288 k-points, spin-polarised): 42 s on 16 vCPUs (Intel Xeon).", "r²SCAN single point (8 atoms, 288 k-points, spin-polarised): 38 s on 16 vCPUs (Intel Xeon).", "Together these used 21 vCPU-minutes."]}}